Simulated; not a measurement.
{"formula": "LiDyP4O12", "space_group": "C2/c", "property": "electric field gradients and quadrupole couplings", "method": {"name": "r²SCAN", "program": "our DFT code", "known_error": "In our tests on 74 crystals, 83 quadrupole couplings of various elements lay typically 10% from the measured ones, and within 25% four times in five, though small ones can be far off."}, "notes": ["The gradients are for atoms at rest. Vzz is the tensor's principal value of largest size. A coupling is the size of eQVzz/h, for the isotope's tabulated quadrupole moment Q (Stone, IAEA, INDC(NDS)-0833, 2021). A site's number counts its element's sites in the structure's order.", "Any hyperfine field from the 4f moments of Dy is left out.", "The remaining notes are on the crystal's structure and ground state.", "Dy is calculated as trivalent, with its 4f electrons held in the core, so their moment and levels are left out. Its PAW file is pslibrary's, regenerated with an added f projector that was set by agreement with VASP.", "The gap in r²SCAN is usually too narrow, but the 4f levels that are left out, above all Pr's and Tb's, can really lie inside a wide gap, and make the real one narrower still."], "caution": "Some of these results are doubtful; see the notes after them.", "structure": {"cell": {"a": 16.247, "b": 7.015, "c": 9.567, "beta": 126.1}, "sites": [["Li", "4e", 0, 0.207, 0.25], ["Dy", "4e", 0, 0.7037, 0.25], ["P", "8f", 0.1372, 0.052, 0.1595], ["P", "8f", 0.1459, 0.3504, 0.597], ["O", "8f", 0.0647, 0.0028, 0.2025], ["O", "8f", 0.0698, 0.4167, 0.416], ["O", "8f", 0.1128, 0.2165, 0.0428], ["O", "8f", 0.128, 0.3842, 0.7303], ["O", "8f", 0.1563, 0.1257, 0.579], ["O", "8f", 0.2451, 0.0778, 0.3423]], "relaxed_in": "r²SCAN", "starting_structure": "a measured one from the Crystallography Open Database"}, "values": {"sites": {"Li": {"Vzz_1e21_V_per_m2": -0.172, "asymmetry": 0.29, "Vzz_axis": "along b", "isotope": "7Li", "quadrupole_coupling_size_MHz": 0.166, "highest_NQR_line_MHz": 0.084}, "Dy": {"Vzz_1e21_V_per_m2": null}, "P1": {"Vzz_1e21_V_per_m2": -6.83, "asymmetry": 0.64}, "P2": {"Vzz_1e21_V_per_m2": -7.18, "asymmetry": 0.63}, "O1": {"Vzz_1e21_V_per_m2": 8.78, "asymmetry": 0.31, "isotope": "17O", "quadrupole_coupling_size_MHz": 5.44, "highest_NQR_line_MHz": 1.6}, "O2": {"Vzz_1e21_V_per_m2": 8.69, "asymmetry": 0.17, "isotope": "17O", "quadrupole_coupling_size_MHz": 5.38, "highest_NQR_line_MHz": 1.6}, "O3": {"Vzz_1e21_V_per_m2": 8.69, "asymmetry": 0.05, "isotope": "17O", "quadrupole_coupling_size_MHz": 5.38, "highest_NQR_line_MHz": 1.61}, "O4": {"Vzz_1e21_V_per_m2": 8.19, "asymmetry": 0.25, "isotope": "17O", "quadrupole_coupling_size_MHz": 5.07, "highest_NQR_line_MHz": 1.5}, "O5": {"Vzz_1e21_V_per_m2": 13.1, "asymmetry": 0.36, "isotope": "17O", "quadrupole_coupling_size_MHz": 8.11, "highest_NQR_line_MHz": 2.38}, "O6": {"Vzz_1e21_V_per_m2": 13.7, "asymmetry": 0.32, "isotope": "17O", "quadrupole_coupling_size_MHz": 8.51, "highest_NQR_line_MHz": 2.5}}}, "ground_state": {"method": "r²SCAN", "program": "our DFT code", "energy_above_hull_meV_per_atom": 0, "magnetic_order_without_4f_moments": "none"}, "notes_on_the_results": {"notes": ["In 10²¹ V/m², Vzz comes out as +6.32 (asymmetry 1.00) at Dy. That isn't given as a value, since the 4f electrons are frozen as a round shell, which leaves out their own gradient.", "Where the asymmetry is near 1, Vzz's sign and axis say little."]}, "run_times": {"this_property": ["Our DFT code, r²SCAN single point with electric field gradients (36 atoms, 96 k-points): 16 s on 16 vCPUs (AMD EPYC)."]}}